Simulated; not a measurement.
{"formula": "Au2AgIn", "space_group": "I-4m2", "property": "Bader charges", "method": {"name": "r²SCAN, with Bader's analysis of the density", "program": "our DFT code", "known_error": "In our tests on over 100 crystals, our DFT code's and VASP's mean charges of an element differed by 0.01 e in the median, and by about 0.3 e at most, in perchlorates, where our DFT code's match a calculation with all the electrons."}, "notes": ["A Bader charge is not an oxidation state: in a salt it's usually smaller, and in an alloy it also counts how the atoms share the space.", "Our own script averages the atoms' charges, and gives any maximum of the density on a bond between two like atoms of a non-metal or metalloid to those atoms.", "Electrons between the atoms, as in an electride, count as an atom's unless the density has a maximum there.", "The values leave out spin–orbit coupling."], "structure": {"cell": {"a": 4.122, "c": 8.641}, "sites": [["Au", "2a", 0, 0, 0], ["Au", "2c", 0, 0.5, 0.25], ["Ag", "2b", 0, 0, 0.5], ["In", "2d", 0, 0.5, 0.75]], "relaxed_in": "r²SCAN", "starting_structure": "a calculated one from the Alexandria database"}, "values": {"mean_charges_e": {"Au": -0.45, "Ag": 0.1, "In": 0.8}, "mean_basin_volumes_Å3": {"Au": 20.3, "Ag": 16.6, "In": 16.2}}, "ground_state": {"method": "r²SCAN", "program": "our DFT code", "energy_above_hull_meV_per_atom": 30, "magnetic_order": "none"}, "notes_on_the_results": {"notes": ["The remaining notes are on the crystal's structure and ground state.", "Another structure of this formula, one from Alexandria in space group Pmmn, lies 6 meV per atom below the crystal."]}, "run_times": {"this_property": ["Our DFT code, r²SCAN single point with Bader charges (4 atoms, 3,200 k-points): 35 s on 4 vCPUs (AMD EPYC)."]}}